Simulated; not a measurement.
{"formula": "FeTiWO6", "space_group": "P4_2nm", "property": "effective masses", "method": {"name": "r²SCAN+U without spin–orbit coupling or phonons, as the bare bands' conductivity masses, averaged over each edge's carriers at 300 K", "program": "The DFT code and BoltzTraP2 26.3.1"}, "notes": ["A carrier's mass is the harmonic mean over directions.", "The distance to the next band is the least at one k-point, among the states within 0.1 eV of the edge.", "The masses are averaged over magnetic domains.", "Spin–orbit coupling on its heavy atoms can change the masses markedly.", "The moments are held in their order, which a real crystal may have lost at 300 K. Another order, even of nearly the same energy, can halve or double a heavy mass.", "Values are capped at 50 mₑ. A heavier mass is only rough, and the interpolation's noise can make it far too light.", "These masses can depend strongly on the U, and with the same U two codes differed by a quarter in one of our tests. Real carriers in such a crystal may hop as small polarons, which are left out.", "The remaining notes are on the crystal's structure and ground state.", "In our tests on oxides, the gap in r²SCAN with a U missed measured ones by 0.5 eV on average, and was about as often too wide as too narrow.", "r²SCAN+U can choose the wrong magnetic order, or give one to a crystal that really has none."], "caution": "Some of these results are doubtful; see the notes after them.", "structure": {"cell": {"a": 4.691, "c": 8.964}, "sites": [["Fe", "2a", 0, 0, 0], ["Ti", "2a", 0, 0, 0.3294], ["W", "2a", 0, 0, 0.6687], ["O", "4c", 0.1867, 0.1867, 0.5022], ["O", "4c", 0.2066, 0.2066, 0.8152], ["O", "4c", 0.2109, 0.2109, 0.1779]], "relaxed_in": "r²SCAN+U (U = 2.5 eV on Fe, 1.4 eV on Ti and 3 eV on W)", "starting_structure": "a calculated one from the Alexandria database"}, "values": {"electron_mass_mₑ": 2.0, "electron_masses_by_direction_mₑ": {"in the ab plane": 2.6, "along c": 1.4}, "electron_density_of_states_mass_mₑ": 2.6, "effective_density_of_conduction_states_at_300_K_per_cm3": 1.1e+20, "distance_to_the_next_conduction_band_of_its_spin_eV": 0.05, "hole_mass_mₑ": 22, "hole_masses_by_direction_mₑ": {"in the ab plane": "over 50", "along c": 8.0}, "hole_density_of_states_mass_mₑ": 26, "effective_density_of_valence_states_at_300_K_per_cm3": 3.3e+21, "distance_to_the_next_valence_band_of_its_spin_eV": 0.0}, "ground_state": {"method": "r²SCAN+U", "program": "dft", "energy_above_hull_meV_per_atom": 33, "magnetic_order": "antiferromagnetic"}, "notes_on_the_results": {"notes": ["Holes: 180 mₑ in the ab plane and 8.04 along c, with a harmonic mean of 22.2. Their density-of-states mass, with all bands and valleys, is 25.9 mₑ. At the edge's own wavevector, the next band of its spin lies 0.01 eV lower. Among the states within 0.1 eV of the edge, that vertical distance falls to zero.", "The magnetic cell is twice as large as the crystal's primitive cell. That folds the bands, so the next band can be the same one, brought from another wavevector."], "on_the_method": {"known_error": "We have no test on magnets or on bands as narrow as its holes', whose masses depend strongly on the functional and the U, and whose real carriers often hop as small polarons."}}, "run_times": {"this_property": ["r²SCAN+U single point with band energies, 6 runs (36 atoms, 96 k-points, spin-polarised): from 43 s (bands at 1 k-point) to 6.2 min (bands at 320 k-points) on 16 vCPUs (AMD EPYC), summing to 24 min.", "BoltzTraP2, band interpolation and Boltzmann transport (36 atoms, 16 bands, 559 irreducible k-points): 8 s on 4 vCPUs (Intel Xeon).", "Together these used 6.3 vCPU-hours."]}}